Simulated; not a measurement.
{"formula": "C11H12O6", "space_group": "P-1", "property": "Bader charges", "method": {"name": "r²SCAN+rVV10, with Bader's analysis of the density", "program": "our DFT code", "known_error": "In our tests on over 100 crystals, our DFT code's and VASP's mean charges of an element differed by 0.01 e in the median, and by about 0.3 e at most, in perchlorates, where our DFT code's match a calculation with all the electrons."}, "notes": ["Sites are numbered by element in the order of the structure's list, and are given only where an element's atoms differ by 0.05 e or more.", "A Bader charge is not an oxidation state: in a salt it's usually smaller, and in an alloy it also counts how the atoms share the space.", "Our own script averages the atoms' charges, and gives any maximum of the density on a bond between two like atoms of a non-metal or metalloid to those atoms.", "The remaining notes are on the crystal's structure and ground state.", "In a crystal of molecules, the gap in r²SCAN+rVV10 was typically 35 to 45% narrower than by G₀W₀ in our tests."], "caution": "The crystal's structure or ground state is in some doubt; see the notes after the results.", "structure": {"cell": {"a": 7.054, "b": 7.66, "c": 10.147, "alpha": 104.91, "beta": 107.08, "gamma": 87.29}, "sites": [["C", "2i", -0.0127, 0.2025, 0.4212], ["C", "2i", 0.0568, 0.7022, 0.4547], ["C", "2i", 0.0494, 0.4101, 0.8162], ["C", "2i", 0.0909, 0.3307, 0.68], ["C", "2i", 0.0913, 0.028, 0.1763], ["C", "2i", 0.1778, 0.1431, 0.4279], ["C", "2i", 0.2855, 0.273, 0.6813], ["C", "2i", 0.3848, 0.6776, 0.5975], ["C", "2i", 0.3273, 0.1815, 0.5578], ["C", "2i", 0.4588, 0.3136, 0.8141], ["C", "2i", 0.4715, 0.1811, 0.9015], ["H", "2i", -0.0394, 0.9492, 0.1662], ["H", "2i", 0.1216, 0.4526, 0.0867], ["H", "2i", 0.1283, 0.83, 0.6787], ["H", "2i", 0.0484, 0.1604, 0.1574], ["H", "2i", 0.167, -0.0442, 0.1001], ["H", "2i", 0.3348, 0.6156, 0.6676], ["H", "2i", 0.412, 0.8223, 0.6445], ["H", "2i", 0.4033, 0.8728, 0.9223], ["H", "2i", 0.4041, 0.6977, 0.2172], ["H", "2i", 0.5202, 0.6155, 0.5807], ["H", "2i", 0.4599, 0.45, 0.881], ["H", "2i", 0.4773, 0.1415, 0.5609], ["O", "2i", 0.1092, 0.4905, 0.1863], ["O", "2i", 0.157, 0.3835, 0.93], ["O", "2i", 0.2409, 0.6437, 0.4597], ["O", "2i", 0.2324, 0.0489, 0.3136], ["O", "2i", 0.3853, 0.0322, 0.8518], ["O", "2i", 0.4089, 0.7686, 0.968]], "relaxed_in": "r²SCAN+rVV10", "starting_structure": "a measured one from the Crystallography Open Database"}, "values": {"mean_charges_e": {"C": 0.48, "H": 0.17, "O": -1.21}, "charges_of_unlike_sites_e": {"C1": 0.0, "C2": 0.59, "C3": 1.6, "C4": 0.0, "C5": 0.43, "C6": 0.53, "C7": 0.0, "C8": 0.42, "C9": 0.01, "C10": 0.02, "C11": 1.67, "H1": 0.08, "H2": 0.65, "H3": 0.09, "H4": 0.06, "H5": 0.04, "H6": 0.04, "H7": 0.08, "H8": 0.66, "H9": 0.08, "H10": 0.07, "H11": 0.1, "H12": 0.08, "O1": -1.22, "O2": -1.25, "O3": -1.15, "O4": -1.16, "O5": -1.27, "O6": -1.24}, "mean_basin_volumes_Å3": {"C": 8.5, "H": 5.1, "O": 15.7}}, "ground_state": {"method": "r²SCAN+rVV10", "program": "our DFT code", "energy_above_hull_meV_per_atom": 210, "magnetic_order": "none"}, "notes_on_the_results": {"notes": ["The remaining notes are on the crystal's structure and ground state.", "The crystal's relaxation moved far from the starting structure.", "Its volume ends 8% smaller than in the measured structure from which it began. The calculation leaves out thermal and zero-point expansion."]}, "run_times": {"this_property": ["Our DFT code, r²SCAN+rVV10 single point with Bader charges (58 atoms, 84 k-points): 34 s on 16 vCPUs (AMD EPYC)."]}}